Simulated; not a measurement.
{"step": "SiH2(CH3)2* → SiH(CH3)2* + H*", "face": "Co(0001)", "about": "Part of a network of reactions for the thermal atomic layer deposition of Co on itself. The slab was cut from the crystal at rev-vdW-DF2's lattice (a = 2.478, c = 4.003 Å), and is 6.0 Å thick, with its lowest 50% of atoms held. It's a magnet in rev-vdW-DF2, with up to 1.7 μB on an atom, and the learned potentials that proposed its structures take no spin. In rev-vdW-DF2's tests of this slab with Cl, CO and an adatom, a finer k-mesh than the energies' moved an energy of adsorption by up to 0.02 eV (1.2%), a wider cell (where the site was the same) by 0.01 eV (0.7%), and more held layers by 0.02 eV (0.9%), where the percentages are of those energies' mean size. r²SCAN+rVV10 makes the clean slab a stronger magnet than rev-vdW-DF2 does (1.80 μB an atom against 1.67), and can stand apart on it: counted from CH₄ and H₂, it puts a C atom 0.67 eV higher, against at most 0.13 on the pure metals without spin.", "method": "Plane-wave PAW DFT in our DFT code. rev-vdW-DF2 made the structures and vibrations, from starts that learned potentials proposed, and r²SCAN+rVV10, optB88-vdW and RPBE are single points on those structures. optB88-vdW is close kin to rev-vdW-DF2, so their agreement shows little, and RPBE has no dispersion, so it binds large fragments too weakly. A star marks what is adsorbed. Each fragment is alone in its cell on a clean face, where a film that grows is crowded and rough. Energies are electronic, with no zero-point energy unless they say so. The slab is Co64, with its lowest 32 atoms held, in a cell of 0.85 nm² by 25 Å, with a dipole correction. Its k-mesh is 2×2 shifted for structures and 3×3 shifted for energies, which are extrapolated from a Gaussian smearing of 0.2 eV. Each energy had a search for lower electronic states. rev-vdW-DF2's also tested for a magnet, and the other methods have spin only where it found one. Wavenumbers are with the slab held still, so by the reduced mass the stretch of a bond to one of its atoms is too low, by up to about half where that atom is much the lighter. Reactants and products are each at their lowest found, and apart, from runs that aren't among those timed here. For a metal complex that any cycle doses, a whole silane, H2, O2, O3 and N2O, that is only among the forms in which it lands from the gas. Free molecules and solids were relaxed in rev-vdW-DF2 too, in cells and meshes of their own, and each method has one cutoff for them and the slab. Atoms count as bonded within 1.22 times the sum of their covalent radii plus 0.1 Å, and hollows of different stacking aren't told apart.", "search": "The learned potential PET-MAD began 18 scans and 40 guesses with the bonds half made, and refined the lowest. Another learned potential climbed from 32 copies of the lowest tops. DFT tried 3 of the lowest paths, and a lower one may exist. Moves between sites and conformers are taken to be faster than the step. One calculator jumped between all these structures, which is the likely cause of any warning on its trajectory's energy.", "known_errors": ["Against 15 barriers of small molecules on Ru, Rh, Ir and NiAl, derived from measurements (three are those of functionals that match molecular beams, one of them RPBE), the mean absolute error was 0.41 eV (46% of the mean size) in rev-vdW-DF2, 0.50 (55%) in r²SCAN+rVV10, 0.35 (39%) in optB88-vdW and 0.16 (18%) in RPBE. On average rev-vdW-DF2 put the 7 from the gas 0.56 eV (77%) too low, the 5 splittings on the surface 0.29 eV (31%) too low and the 3 recombinations 0.28 eV (22%) too high. In rev-vdW-DF2, 29 differences between them of over 0.2 eV (0.87 on average) were 58% off, and 86% had the right sign. So rev-vdW-DF2 missed our pass mark (0.2 eV and 25%, with differences under 50% off and 85% right in sign). RPBE met it. Trends between faces are barely tested. No measured case had a halogen, a precursor or a large ligand, or was on Mo or a silicide.", "A random 162 steps were searched again on PET-MAD alone, about three times as hard and from another seed. In rev-vdW-DF2 its top was over 0.1 eV lower (about 14% of a typical barrier) in 24, and that much higher in 11. Only 10 of the lower ones were converged saddles that lead to the products, and those were at most 0.5 eV lower.", "As a test of the program alone, VASP made r²SCAN+rVV10 single points on the same structures for 1099 steps of smaller fragments without spin. Its barriers differed from our DFT code's by a mean 0.004 eV (0.6% of their mean size), and by at most 0.03."], "outcome": "In DFT a rough band between a minimum of the reactants and one of the products showed no saddle above both, so the top is the highest minimum on it.", "top_above_the_reactants_eV": {"rev-vdW-DF2": 0.0, "r²SCAN+rVV10": 0.01, "optB88-vdW": 0.0, "RPBE": -0.01, "range": "0.02 eV, of values near zero (0.01 eV without RPBE)"}, "top_above_the_free_molecule_eV": {"rev-vdW-DF2": -0.29, "r²SCAN+rVV10": -0.35, "optB88-vdW": -0.39, "RPBE": 0.18, "range": "0.57 eV, 188% of their mean size (0.10 eV without RPBE)", "signs": "differ, but only by RPBE's"}, "reaction_energy_eV": {"rev-vdW-DF2": -1.71, "r²SCAN+rVV10": -1.81, "optB88-vdW": -1.48, "RPBE": -1.14, "range": "0.67 eV, 44% of their mean size (0.33 eV without RPBE)", "signs": "agree"}, "rates": {"about": "By transition-state theory, at kT/h over the highest in free energy of the top and the two sides, with no tunnelling, diffusion or count of equivalent paths. Where two fragments meet, a constant is per site, and is to be multiplied by both coverages. The adsorbate's atoms vibrate harmonically on a rigid slab, with imaginary modes and those under 50 cm⁻¹ raised to that, which understates the entropy of what is loosely bound.", "°C": [200, 300, 400], "forward": {"rev-vdW-DF2_zero_point_change_to_the_top_eV": 0.0, "rev-vdW-DF2_prefactor_over_the_top_at_300_°C_per_s": "1.2e+13", "log10_rate_constant_per_s": {"rev-vdW-DF2": [13.0, 13.1, 13.1], "r²SCAN+rVV10": [12.9, 13.0, 13.1], "optB88-vdW": [13.0, 13.1, 13.1], "RPBE": [13.0, 13.1, 13.1], "range": [0.1, 0.1, 0.0], "range_without_RPBE": [0.1, 0.1, 0.0]}}, "backward": {"rev-vdW-DF2_zero_point_change_to_the_top_eV": 0.07, "rev-vdW-DF2_prefactor_over_the_top_at_300_°C_per_s": "7.2e+14", "log10_rate_constant_per_s": {"rev-vdW-DF2": [-4.2, -0.8, 1.6], "r²SCAN+rVV10": [-5.3, -1.7, 0.8], "optB88-vdW": [-1.8, 1.2, 3.3], "RPBE": [1.8, 4.2, 5.9], "range": [7.1, 5.9, 5.1], "range_without_RPBE": [3.5, 2.9, 2.5]}}, "from_the_gas": {"about": "Of an ideal gas that is trapped at every collision, and then either leaves or takes this step, on 15 sites a nm².", "collisions_per_site_and_s_at_10_Pa": [10000.0, 9500.0, 8700.0], "log10_chance_per_collision": {"rev-vdW-DF2": [-0.1, -0.1, -0.2], "r²SCAN+rVV10": [0.0, 0.0, -0.1], "optB88-vdW": [0.0, 0.0, 0.0], "RPBE": [-4.5, -3.9, -3.4], "range": [4.5, 3.9, 3.4], "range_without_RPBE": [0.1, 0.1, 0.2]}}}, "in_rev-vdW-DF2": {"apart": {"SiH2(CH3)2*": "no bond to the slab", "SiH(CH3)2*": "Si to 2 Co; H to 1 Co", "H*": "H to 3 Co"}, "along_the_path": {"before": {"eV_against_the_top_on_the_structures_mesh": 0.0, "parting_Si5–H7_Å": 1.5, "bonded": "no bond to the slab"}, "top": {"eV_against_the_top_on_the_structures_mesh": 0.0, "parting_Si5–H7_Å": 1.5, "bonded": "no bond to the slab"}, "after": {"eV_against_the_top_on_the_structures_mesh": -1.73, "parting_Si5–H7_Å": 3.59, "bonded": "Si to 3 Co; H to 3 Co (×2)"}}, "at_the_top": {"bonds_to_the_slab_Å": "none, and the nearest contact is 2.59 Å", "own_bonds_Å": {"C1–Si5": 1.88, "Si5–H6": 1.5, "Si5–H7": 1.5, "Si5–C8": 1.88}, "bader_charge_e": -0.04, "bader_charges_e": {"C1": -0.71, "Si5": 2.71, "C8": -0.71}, "work_function_eV": {"clean": 5.21, "with_it": 5.16}, "moment_of_the_cell_μB": {"clean": 106.89, "with_it": 106.89}, "largest_move_of_a_slab_atom_Å": 0.02, "wavenumbers_cm-1": "19 31 39 47 57 69 153 167 201 452 570 622 636 703 829 853 865 882 932 1221 1227 1381 1387 1395 1405 2132 2139 2874 2875 2974 2975 3015 3016", "structure_Å": "C1 0.00 0.00 3.54; H2 -0.17 -0.40 2.52; H3 0.55 0.95 3.44; H4 0.64 -0.72 4.07; Si5 -1.65 0.25 4.40; H6 -1.41 0.66 5.82; H7 -2.41 -1.04 4.42; C8 -2.68 1.57 3.54; H9 -2.13 2.51 3.44; H10 -3.62 1.77 4.07; H11 -2.95 1.22 2.52"}}, "notes": ["SiH2(CH3)2* is taken as it lands from the gas, with no full bond from its Si to the slab. A form with one may be much lower, and may be the one in which it lands on another face.", "Past the top further bonds part, to give Si(CH3)2* + 2 H*, so the path doesn't end at the equation's products, and any backward rate follows only from detailed balance.", "In RPBE the reactant lies above the free molecule at this structure, so that method's rates here mean little."], "doubts": ["Some of these results are doubtful; see the notes after them."], "notes_on_the_results": {"doubts": ["On PET-MAD the molecule broke as it landed in 88 of 112 tries, so it probably also has a faster way to split than this one."]}, "run_times": ["a search for a fragment's poses with the learned potential PET-MAD (75 atoms): 1,079 s on 16 vCPUs (AMD EPYC).", "a search for a step's saddles with the learned potential PET-MAD (75 atoms): 1,092 s on 16 vCPUs (AMD EPYC).", "rev-vdW-DF2 search for a saddle and its ends in our DFT code, with the learned potential PET-MAD choosing the steps, 2 runs (75 atoms): 283 to 12,012 s each on 16 vCPUs (Intel Xeon).", "rev-vdW-DF2 relaxation of a slab in our DFT code (64 atoms): 82 s on 16 vCPUs (Intel Xeon).", "rev-vdW-DF2 single point on a slab in our DFT code, with a search for lower electronic states, 3 runs (64 to 75 atoms): 125 to 431 s each on 16 vCPUs (AMD EPYC, Intel Xeon).", "r²SCAN+rVV10 single point on a slab in our DFT code, with a search for lower electronic states, 2 runs (64 to 75 atoms): 301 to 464 s each on 16 vCPUs (AMD EPYC, Intel Xeon).", "optB88-vdW single point on a slab in our DFT code, with a search for lower electronic states, 2 runs (64 to 75 atoms): 136 to 404 s each on 16 vCPUs (AMD EPYC, Intel Xeon).", "RPBE single point on a slab in our DFT code, with a search for lower electronic states, 2 runs (64 to 75 atoms): 103 to 300 s each on 16 vCPUs (AMD EPYC, Intel Xeon).", "searches for saddles and their ends with a learned potential, and not DFT (75 atoms): 24 s on one shared H100.", "rev-vdW-DF2 force constants of an adsorbate by finite differences in our DFT code, 2 runs (75 atoms): 606 to 1,108 s each on 16 vCPUs (AMD EPYC, Intel Xeon)."]}